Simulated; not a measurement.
{"formula": "CaMg4S5", "space_group": "C2/m", "property": "infrared spectrum", "method": {"name": "r²SCAN, from the harmonic vibrations at Γ and the Born charges", "program": "dft", "known_error": "In our tests of r²SCAN on 200 measured infrared and Raman lines of 41 crystals, half of the frequencies were within 1.6% and nine in ten within 7%, soft ones worst, but no intensity was compared with a measurement."}, "notes": ["By symmetry, the optical modes are 8Ag + 4Bg, seen in Raman spectra alone; and 5Au + 10Bu, seen in infrared spectra alone.", "Only a few kinds of bond are examined in naming a mode's motion, so it may also stretch others.", "The lines are at their harmonic, transverse frequencies. Stability away from Γ wasn't calculated. Intensities are areas, averaged over directions and for a mole of the formula as it's written. A relative one has the largest as 100, and is null where symmetry forbids the line. Brackets give the direction of the field that is absorbed. Only the main shares of the kinetic energy are given.", "The remaining notes are on the crystal's structure and ground state.", "The gap in r²SCAN is typically 20 to 30% too narrow, by our tests."], "caution": "Some of these results are doubtful; see the notes after them.", "structure": {"cell": {"a": 12.441, "b": 3.749, "c": 9.207, "beta": 119.47}, "sites": [["Ca", "2a", 0, 0, 0], ["Mg", "4i", 0.1991, 0, 0.7941], ["Mg", "4i", 0.4014, 0, 0.5979], ["S", "2c", 0, 0, 0.5], ["S", "4i", 0.2058, 0, 0.3109], ["S", "4i", 0.3936, 0, 0.1095]], "relaxed_in": "r²SCAN", "starting_structure": "a calculated one from the Alexandria database"}, "values": {"infrared_active_lines": 15, "strongest_line_cm-1": 207, "its_intensity_km_per_mol": 1075, "total_intensity_km_per_mol": 5460, "highest_polar_longitudinal_frequency_cm-1": 400, "lines": [{"frequency_cm-1": 127, "symmetry": "Au (∥ b)", "relative_intensity": 0, "raman_active": false, "kinetic_energy": "S 43%, Mg 29%, Ca 28%"}, {"frequency_cm-1": 146, "symmetry": "Bg", "relative_intensity": null, "raman_active": true, "kinetic_energy": "Mg 54%, S 46%"}, {"frequency_cm-1": 154, "symmetry": "Bu (⊥ b)", "relative_intensity": 0, "raman_active": false, "kinetic_energy": "Mg 37%, S 33%, Ca 31%"}, {"frequency_cm-1": 162, "symmetry": "Au (∥ b)", "relative_intensity": 17, "raman_active": false, "kinetic_energy": "S 75%, Mg 21%"}, {"frequency_cm-1": 165, "symmetry": "Ag", "relative_intensity": null, "raman_active": true, "kinetic_energy": "Mg 75%, S 25%"}, {"frequency_cm-1": 168, "symmetry": "Bu (⊥ b)", "relative_intensity": 2, "raman_active": false, "kinetic_energy": "S 36%, Mg 33%, Ca 31%"}, {"frequency_cm-1": 176, "symmetry": "Bg", "relative_intensity": null, "raman_active": true, "kinetic_energy": "Mg 93%"}, {"frequency_cm-1": 180, "symmetry": "Bu (⊥ b)", "relative_intensity": 74, "raman_active": false, "kinetic_energy": "S 52%, Mg 46%", "motion": "stretches Mg–S"}, {"frequency_cm-1": 185, "symmetry": "Ag", "relative_intensity": null, "raman_active": true, "kinetic_energy": "Mg 83%, S 17%"}, {"frequency_cm-1": 194, "symmetry": "Bg", "relative_intensity": null, "raman_active": true, "kinetic_energy": "S 78%, Mg 22%", "motion": "stretches Mg–S"}, {"frequency_cm-1": 197, "symmetry": "Au (∥ b)", "relative_intensity": 3, "raman_active": false, "kinetic_energy": "Mg 54%, Ca 31%, S 15%"}, {"frequency_cm-1": 207, "symmetry": "Bu (⊥ b)", "relative_intensity": 100, "raman_active": false, "kinetic_energy": "S 57%, Mg 41%", "motion": "stretches Mg–S"}, {"frequency_cm-1": 210, "symmetry": "Au (∥ b)", "relative_intensity": 81, "raman_active": false, "kinetic_energy": "S 55%, Mg 44%", "motion": "stretches Mg–S"}, {"frequency_cm-1": 211, "symmetry": "Ag", "relative_intensity": null, "raman_active": true, "kinetic_energy": "S 73%, Mg 27%", "motion": "stretches Mg–S"}, {"frequency_cm-1": 225, "symmetry": "Ag", "relative_intensity": null, "raman_active": true, "kinetic_energy": "S 67%, Mg 33%", "motion": "stretches Mg–S"}, {"frequency_cm-1": 242, "symmetry": "Bu (⊥ b)", "relative_intensity": 21, "raman_active": false, "kinetic_energy": "S 55%, Mg 27%, Ca 18%"}, {"frequency_cm-1": 252, "symmetry": "Bu (⊥ b)", "relative_intensity": 59, "raman_active": false, "kinetic_energy": "S 65%, Mg 31%", "motion": "stretches Mg–S"}, {"frequency_cm-1": 258, "symmetry": "Bg", "relative_intensity": null, "raman_active": true, "kinetic_energy": "S 69%, Mg 31%", "motion": "stretches Mg–S"}, {"frequency_cm-1": 259, "symmetry": "Bu (⊥ b)", "relative_intensity": 47, "raman_active": false, "kinetic_energy": "S 56%, Ca 24%, Mg 21%"}, {"frequency_cm-1": 271, "symmetry": "Au (∥ b)", "relative_intensity": 68, "raman_active": false, "kinetic_energy": "S 58%, Ca 22%, Mg 20%"}, {"frequency_cm-1": 273, "symmetry": "Ag", "relative_intensity": null, "raman_active": true, "kinetic_energy": "S 55%, Mg 45%"}, {"frequency_cm-1": 285, "symmetry": "Bu (⊥ b)", "relative_intensity": 1, "raman_active": false, "kinetic_energy": "Mg 57%, Ca 30%"}, {"frequency_cm-1": 288, "symmetry": "Ag", "relative_intensity": null, "raman_active": true, "kinetic_energy": "S 83%, Mg 17%"}, {"frequency_cm-1": 305, "symmetry": "Ag", "relative_intensity": null, "raman_active": true, "kinetic_energy": "Mg 83%, S 17%", "motion": "stretches Mg–S"}, {"frequency_cm-1": 306, "symmetry": "Bu (⊥ b)", "relative_intensity": 25, "raman_active": false, "kinetic_energy": "S 69%, Mg 17%"}, {"frequency_cm-1": 323, "symmetry": "Bu (⊥ b)", "relative_intensity": 9, "raman_active": false, "kinetic_energy": "S 57%, Mg 27%, Ca 17%"}, {"frequency_cm-1": 326, "symmetry": "Ag", "relative_intensity": null, "raman_active": true, "kinetic_energy": "S 63%, Mg 37%"}]}, "ground_state": {"method": "r²SCAN", "program": "dft", "energy_above_hull_meV_per_atom": 24, "magnetic_order": "none"}, "notes_on_the_results": {"notes": ["The second strongest line, at 210 cm⁻¹, is 81% as strong as the strongest, so a small error could make them change places.", "The Born charges, as means over directions and each element's atoms, are 2.33 for Ca, 2.32 for Mg and −2.32 for S."]}, "run_times": {"this_property": ["r²SCAN DFPT Γ-point phonons, permittivity and Born charges with their ground state (10 atoms, 54 k-points, further k-points of its own for the field's response): 22 s on 16 vCPUs (AMD EPYC)."]}}